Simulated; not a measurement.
{"formula": "LiCdBO3", "space_group": "P-1", "property": "elastic stiffness", "method": {"name": "r²SCAN, from the stresses under strains of about 1% with the atoms relaxed, at 0 K", "program": "dft", "known_error": "In our tests of r²SCAN on semiconductors and insulators without moments, the bulk modulus was typically 6% from the measured one (167 crystals), and the shear modulus 4%, mostly too high (57)."}, "notes": ["The constants are the independent ones, in Voigt's notation, with x along a and y in the plane of a and b.", "The first three moduli are a polycrystal's, as Hill's means of Reuss's and Voigt's bounds, and they give the sound speeds and the Debye temperature. The hydrostatic bulk modulus is a single crystal's, in the limit of zero pressure. The minimum conductivity is Cahill's estimate of what vibrations alone would carry in the same solid fully disordered, at high temperature, and isn't the crystal's.", "An elastically stable crystal can still have unstable vibrations.", "The remaining notes are on the crystal's structure and ground state.", "The gap in r²SCAN is typically 20 to 30% too narrow, by our tests."], "structure": {"cell": {"a": 5.2, "b": 5.248, "c": 6.106, "alpha": 89.5, "beta": 67.56, "gamma": 60.96}, "sites": [["Li", "2i", 0.0657, 0.3651, 0.1654], ["Cd", "2i", 0.3437, 0.7411, 0.2656], ["B", "2i", 0.3016, 0.933, 0.7675], ["O", "2i", 0.1303, 0.8558, 0.6821], ["O", "2i", 0.2234, 0.224, 0.8038], ["O", "2i", 0.4589, 0.2839, 0.1762]], "relaxed_in": "r²SCAN", "starting_structure": "a measured one from the Crystallography Open Database"}, "values": {"bulk_modulus_GPa": 87.4, "shear_modulus_GPa": 34.9, "young_modulus_GPa": 92.5, "poisson_ratio": 0.32, "elastically_stable": true, "elastic_constants_GPa": {"C11": 153, "C12": 80.1, "C13": 65.6, "C22": 221, "C23": 45.6, "C33": 94.7, "C44": 24.7, "C55": 28.7, "C66": 51.6, "C14": -3.3, "C15": 13.3, "C16": -9.2, "C24": 12.1, "C25": 2.6, "C26": 3.8, "C34": 2.6, "C35": 2.4, "C36": 6.2, "C45": -6.0, "C46": 9.2, "C56": -3.2}, "density_g_per_cm3": 4.5, "hydrostatic_bulk_modulus_GPa": 80.2, "bulk_modulus_bounds_GPa": [80.2, 94.6], "shear_modulus_bounds_GPa": [30.4, 39.5], "universal_anisotropy_index": 1.7, "bulk_over_shear_modulus": 2.5, "young_moduli_along_x_y_z_GPa": [87.9, 170, 63.8], "linear_compressibilities_along_x_y_z_per_TPa": [1.9, 2.27, 8.3], "longitudinal_sound_speed_km_per_s": 5.45, "transverse_sound_speed_km_per_s": 2.79, "mean_sound_speed_km_per_s": 3.12, "debye_temperature_K": 418, "minimum_lattice_thermal_conductivity_W_per_m_K": 1.2}, "measured": ["Measured: density 4.5 g/cm³ (α, triclinic)."], "ground_state": {"method": "r²SCAN", "program": "dft", "energy_above_hull_meV_per_atom": 0, "magnetic_order": "none"}, "run_times": {"this_property": ["r²SCAN relaxation in a fixed cell for the elastic constants, 13 runs (12 atoms, 168 k-points): from 8 s (1 step) to 17 s (5 steps) on 16 vCPUs (AMD EPYC), summing to 3.0 min."]}}